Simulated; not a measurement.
{"series": "Single H atoms in oxygen vacancies in amorphous In–Ga–Zn oxide (In:Ga:Zn = 3:1:1)", "what_changes": "the site, named by the metals about the O that was taken out", "about": "These values are gathered from the members' own records, and the series may have further members that aren't given here. A pair of members is compared in the methods that have both. The methods disagree on it if two put it in opposite orders, each by more than any stated margin, and it's otherwise too close to tell if one is within that margin. Signs are counted likewise. A percentage is null where the mean size is within the margin. Agreement between methods doesn't show that they're right.", "quantities": [{"quantity": "the level (+1/−1) from the conduction edge, in eV", "methods_and_checks": ["Plane-wave PAW DFT, in periodic amorphous cells of about 72 metal atoms that a learned potential quenched and r²SCAN relaxed. r²SCAN found the structures, and the hybrids are single points there. DD-PBE0 has 1/ε∞ of exact exchange, and HISS is a double range-separated hybrid. \"HSE06, relaxed\" is no single point, but has each structure converged again in HSE06. At each charge DFT relaxed starting structures about the site, and for a full shell that stayed there a learned potential proposed more. The lowest form at the site was taken, which needn't be the lowest in the cell. Where hops were searched, it then settled, step by step, into any lower minimum that it reaches with its electrons kept, either over less than 0.2 eV or, if that minimum is no hop away, by a way no higher than its lowest hop. Values are for the settled form unless they say otherwise. Only forms with the H on metal were searched, and a hydroxyl beside trapped electrons may lie lower. Further electrons count as the defect's if a metal within 4.2 Å of the H has a good share of them, so their trap may be a new bond beside it. Some starts at −1 moved metals or an O by 1 to 3 Å to make room for one, and how fast such a form arises is unknown. The learned potential followed up only the first round of those starts, and only where that gave a new or lower form. A formation energy has the Fermi level at the conduction edge, counts O from ½O₂ and H from ½H₂ at rest, and has Kumagai and Oba's correction for a charge's images. A level (q/q′) is the Fermi level at which those charges tie. Levels are counted from the same method's conduction edge in the perfect cell, with its atoms at rest, so a negative one is in the gap and a positive one in the band. A site that has no such form, as one that traps nothing, has no value. From each method's conduction edge, 29 levels lay on average 0.57 eV higher in r²SCAN than in the RPA with G₀W₀'s edge, and 0.40 higher in HSE06 (19 and 14% of G₀W₀'s gap). DD-PBE0's and HISS's differed from the RPA's by 2 and 5% of it (root mean squares), though their gaps are 17% wider. In a larger sample r²SCAN's offset from the RPA was about 60% greater in Ga₂O₃ than in In-rich films, and HSE06's 35% (from seven and eight levels), so both probably understate a fall in levels with Ga. Shallow forms may ionise in a larger cell, and are commonest in films with little Ga. We found no measured thermodynamic level or formation energy of this defect in an amorphous film, so those and their trends with composition are unchecked. In crystalline ZnO, r²SCAN makes H on an O site a shallow donor, as is observed. Five of hydrogen's harmonic wavenumbers in crystalline ZnO and In₂O₃ were 5.3% from measured ones in r²SCAN (root mean square, with the stretches' anharmonicity taken out), which just misses our bar of 5%. This defect's two were 8% low and 5% high. HSE06's gap of amorphous InGaZnO₄ is 21% under measured ones, and DD-PBE0's and HISS's are 8 to 9% over."], "members": [{"member": "cell 1, site 112 (In2Ga)", "note": "Its trapped form is shallow in r²SCAN.", "r²SCAN": 0.85, "HSE06": 0.61, "DD-PBE0": 0.28, "HISS": 0.28, "HSE06, relaxed": 0.57}, {"member": "cell 1, site 124 (In3)", "r²SCAN": 0.75, "HSE06": 0.6, "DD-PBE0": 0.27, "HISS": 0.35, "HSE06, relaxed": 0.57}, {"member": "cell 1, site 95 (In2Zn)", "r²SCAN": 0.79, "HSE06": 0.63, "DD-PBE0": 0.29, "HISS": 0.28, "HSE06, relaxed": 0.59}, {"member": "cell 2, site 106 (In3)", "note": "Its trapped form is shallow in r²SCAN.", "r²SCAN": 1.53, "HSE06": 1.34, "DD-PBE0": 1.02, "HISS": 1.09, "HSE06, relaxed": 1.3}, {"member": "cell 2, site 159 (In2Zn2)", "note": "Its trapped form is shallow in r²SCAN.", "r²SCAN": 0.95, "HSE06": 0.76, "DD-PBE0": 0.44, "HISS": 0.48, "HSE06, relaxed": 0.71}, {"member": "cell 2, site 160 (In3)", "note": "Its trapped form is shallow in r²SCAN.", "r²SCAN": 0.61, "HSE06": 0.42, "DD-PBE0": 0.1, "HISS": 0.11}, {"member": "cell 3, site 118 (In2Zn2)", "note": "Its defect led to a lower form of the cell. Its trapped form is shallow in r²SCAN.", "r²SCAN": 1.28, "HSE06": 1.11, "DD-PBE0": 0.79, "HISS": 0.81, "HSE06, relaxed": 1.06}, {"member": "cell 3, site 136 (In3Ga)", "r²SCAN": 0.97, "HSE06": 0.72, "DD-PBE0": 0.38, "HISS": 0.31, "HSE06, relaxed": 0.66}, {"member": "cell 3, site 71 (In2GaZn)", "r²SCAN": 1.35, "HSE06": 1.27, "DD-PBE0": 0.94, "HISS": 1.09, "HSE06, relaxed": 1.22}, {"member": "cell 4, site 114 (In2Zn)", "note": "Its trapped form is shallow in r²SCAN.", "r²SCAN": 1.12, "HSE06": 0.95, "DD-PBE0": 0.62, "HISS": 0.72, "HSE06, relaxed": 0.91}, {"member": "cell 4, site 144 (InZn3)", "note": "Its trapped form is shallow in r²SCAN.", "r²SCAN": 0.8, "HSE06": 0.68, "DD-PBE0": 0.37, "HISS": 0.49, "HSE06, relaxed": 0.6}, {"member": "cell 4, site 160 (In3Ga)", "note": "Its trapped form is shallow in r²SCAN.", "r²SCAN": 0.8, "HSE06": 0.67, "DD-PBE0": 0.34, "HISS": 0.42, "HSE06, relaxed": 0.62}, {"member": "cell 5, site 107 (In3Zn)", "note": "Its trapped form is shallow in r²SCAN.", "r²SCAN": 1.41, "HSE06": 1.28, "DD-PBE0": 0.95, "HISS": 1.11, "HSE06, relaxed": 1.25}, {"member": "cell 5, site 126 (In3)", "note": "Its trapped form is shallow in r²SCAN.", "r²SCAN": 1.12, "HSE06": 0.9, "DD-PBE0": 0.56, "HISS": 0.51, "HSE06, relaxed": 0.87}, {"member": "cell 5, site 99 (In3Zn)", "note": "Its trapped form is shallow in r²SCAN.", "r²SCAN": 1.1, "HSE06": 0.89, "DD-PBE0": 0.55, "HISS": 0.53, "HSE06, relaxed": 0.85}, {"member": "cell 6, site 152 (In2Zn2)", "note": "Its trapped form is shallow in r²SCAN.", "r²SCAN": 0.97, "HSE06": 0.85, "DD-PBE0": 0.52, "HISS": 0.61, "HSE06, relaxed": 0.79}, {"member": "cell 6, site 71 (In2GaZn)", "note": "Its trapped form is shallow in r²SCAN.", "r²SCAN": 1.24, "HSE06": 1.07, "DD-PBE0": 0.74, "HISS": 0.77, "HSE06, relaxed": 1.05}, {"member": "cell 6, site 84 (In4)", "note": "Its trapped form is shallow in r²SCAN.", "r²SCAN": 0.98, "HSE06": 0.78, "DD-PBE0": 0.45, "HISS": 0.49, "HSE06, relaxed": 0.74}, {"member": "cell 7, site 113 (In2Ga)", "r²SCAN": 0.9, "HSE06": 0.69, "DD-PBE0": 0.35, "HISS": 0.27, "HSE06, relaxed": 0.64}, {"member": "cell 7, site 115 (In2GaZn)", "note": "Its trapped form is shallow in r²SCAN.", "r²SCAN": 1.45, "HSE06": 1.38, "DD-PBE0": 1.05, "HISS": 1.19, "HSE06, relaxed": 1.35}, {"member": "cell 7, site 151 (In4)", "note": "Its trapped form is shallow in r²SCAN.", "r²SCAN": 1.1, "HSE06": 0.99, "DD-PBE0": 0.67, "HISS": 0.74, "HSE06, relaxed": 0.95}, {"member": "cell 8, site 108 (In2Zn2)", "note": "Its trapped form is shallow in r²SCAN.", "r²SCAN": 1.29, "HSE06": 1.16, "DD-PBE0": 0.84, "HISS": 0.96, "HSE06, relaxed": 1.13}, {"member": "cell 8, site 110 (In2Zn2)", "note": "Its trapped form is shallow in r²SCAN.", "r²SCAN": 1.21, "HSE06": 1.05, "DD-PBE0": 0.72, "HISS": 0.76, "HSE06, relaxed": 1.02}, {"member": "cell 8, site 148 (InGa2)", "note": "Its trapped form is shallow in r²SCAN.", "r²SCAN": 1.61, "HSE06": 1.4, "DD-PBE0": 1.06, "HISS": 1.04, "HSE06, relaxed": 1.38}]}, {"quantity": "the level (+1/−1) from the conduction edge once each charge has made the most downhill of its lowest few hops, if any, in eV", "methods_and_checks": ["Plane-wave PAW DFT, in periodic amorphous cells of about 72 metal atoms that a learned potential quenched and r²SCAN relaxed. r²SCAN found the structures, and the hybrids are single points there. DD-PBE0 has 1/ε∞ of exact exchange, and HISS is a double range-separated hybrid. \"HSE06, relaxed\" is no single point, but has each structure converged again in HSE06. At each charge DFT relaxed starting structures about the site, and for a full shell that stayed there a learned potential proposed more. The lowest form at the site was taken, which needn't be the lowest in the cell. Where hops were searched, it then settled, step by step, into any lower minimum that it reaches with its electrons kept, either over less than 0.2 eV or, if that minimum is no hop away, by a way no higher than its lowest hop. Values are for the settled form unless they say otherwise. Only forms with the H on metal were searched, and a hydroxyl beside trapped electrons may lie lower. Further electrons count as the defect's if a metal within 4.2 Å of the H has a good share of them, so their trap may be a new bond beside it. Some starts at −1 moved metals or an O by 1 to 3 Å to make room for one, and how fast such a form arises is unknown. The learned potential followed up only the first round of those starts, and only where that gave a new or lower form. A formation energy has the Fermi level at the conduction edge, counts O from ½O₂ and H from ½H₂ at rest, and has Kumagai and Oba's correction for a charge's images. A level (q/q′) is the Fermi level at which those charges tie. Levels are counted from the same method's conduction edge in the perfect cell, with its atoms at rest, so a negative one is in the gap and a positive one in the band. A site that has no such form, as one that traps nothing, has no value. From each method's conduction edge, 29 levels lay on average 0.57 eV higher in r²SCAN than in the RPA with G₀W₀'s edge, and 0.40 higher in HSE06 (19 and 14% of G₀W₀'s gap). DD-PBE0's and HISS's differed from the RPA's by 2 and 5% of it (root mean squares), though their gaps are 17% wider. In a larger sample r²SCAN's offset from the RPA was about 60% greater in Ga₂O₃ than in In-rich films, and HSE06's 35% (from seven and eight levels), so both probably understate a fall in levels with Ga. Shallow forms may ionise in a larger cell, and are commonest in films with little Ga. We found no measured thermodynamic level or formation energy of this defect in an amorphous film, so those and their trends with composition are unchecked. In crystalline ZnO, r²SCAN makes H on an O site a shallow donor, as is observed. Five of hydrogen's harmonic wavenumbers in crystalline ZnO and In₂O₃ were 5.3% from measured ones in r²SCAN (root mean square, with the stretches' anharmonicity taken out), which just misses our bar of 5%. This defect's two were 8% low and 5% high. HSE06's gap of amorphous InGaZnO₄ is 21% under measured ones, and DD-PBE0's and HISS's are 8 to 9% over."], "members": [{"member": "cell 1, site 112 (In2Ga)", "note": "Its trapped form is shallow in r²SCAN.", "r²SCAN": 0.85, "HSE06": 0.61, "DD-PBE0": 0.28, "HISS": 0.28, "HSE06, relaxed": 0.57}, {"member": "cell 1, site 124 (In3)", "r²SCAN": 0.75, "HSE06": 0.6, "DD-PBE0": 0.27, "HISS": 0.35, "HSE06, relaxed": 0.57}, {"member": "cell 1, site 95 (In2Zn)", "r²SCAN": 0.94, "HSE06": 0.82, "DD-PBE0": 0.48, "HISS": 0.44, "HSE06, relaxed": 0.8}, {"member": "cell 2, site 106 (In3)", "note": "Its trapped form is shallow in r²SCAN.", "r²SCAN": 1.58, "HSE06": 1.44, "DD-PBE0": 1.1, "HISS": 1.1, "HSE06, relaxed": 1.39}, {"member": "cell 2, site 159 (In2Zn2)", "note": "Its trapped form is shallow in r²SCAN.", "r²SCAN": 1.02, "HSE06": 0.93, "DD-PBE0": 0.6, "HISS": 0.62, "HSE06, relaxed": 0.89}, {"member": "cell 2, site 160 (In3)", "note": "Its trapped form is shallow in r²SCAN.", "r²SCAN": 1.03, "HSE06": 0.9, "DD-PBE0": 0.56, "HISS": 0.52, "HSE06, relaxed": 0.85}, {"member": "cell 3, site 118 (In2Zn2)", "note": "Its defect led to a lower form of the cell. Its trapped form is shallow in r²SCAN.", "r²SCAN": 1.28, "HSE06": 1.11, "DD-PBE0": 0.79, "HISS": 0.81, "HSE06, relaxed": 1.06}, {"member": "cell 3, site 136 (In3Ga)", "r²SCAN": 1.0, "HSE06": 0.79, "DD-PBE0": 0.43, "HISS": 0.28, "HSE06, relaxed": 0.73}, {"member": "cell 3, site 71 (In2GaZn)", "r²SCAN": 1.35, "HSE06": 1.27, "DD-PBE0": 0.94, "HISS": 1.09, "HSE06, relaxed": 1.22}, {"member": "cell 4, site 114 (In2Zn)", "note": "Its trapped form is shallow in r²SCAN.", "r²SCAN": 1.28, "HSE06": 1.08, "DD-PBE0": 0.74, "HISS": 0.72, "HSE06, relaxed": 1.03}, {"member": "cell 4, site 144 (InZn3)", "note": "Its trapped form is shallow in r²SCAN.", "r²SCAN": 0.86, "HSE06": 0.75, "DD-PBE0": 0.43, "HISS": 0.48, "HSE06, relaxed": 0.67}, {"member": "cell 4, site 160 (In3Ga)", "note": "Its trapped form is shallow in r²SCAN.", "r²SCAN": 0.8, "HSE06": 0.67, "DD-PBE0": 0.34, "HISS": 0.42, "HSE06, relaxed": 0.62}, {"member": "cell 5, site 107 (In3Zn)", "note": "Its trapped form is shallow in r²SCAN.", "r²SCAN": 1.41, "HSE06": 1.28, "DD-PBE0": 0.95, "HISS": 1.11, "HSE06, relaxed": 1.25}, {"member": "cell 5, site 126 (In3)", "note": "Its trapped form is shallow in r²SCAN.", "r²SCAN": 1.12, "HSE06": 0.9, "DD-PBE0": 0.56, "HISS": 0.51, "HSE06, relaxed": 0.87}, {"member": "cell 5, site 99 (In3Zn)", "note": "Its trapped form is shallow in r²SCAN.", "r²SCAN": 1.16, "HSE06": 0.92, "DD-PBE0": 0.58, "HISS": 0.54, "HSE06, relaxed": 0.88}, {"member": "cell 6, site 152 (In2Zn2)", "note": "Its trapped form is shallow in r²SCAN.", "r²SCAN": 0.97, "HSE06": 0.85, "DD-PBE0": 0.52, "HISS": 0.61, "HSE06, relaxed": 0.79}, {"member": "cell 6, site 71 (In2GaZn)", "note": "Its trapped form is shallow in r²SCAN.", "r²SCAN": 1.28, "HSE06": 1.15, "DD-PBE0": 0.81, "HISS": 0.79, "HSE06, relaxed": 1.11}, {"member": "cell 6, site 84 (In4)", "note": "Its trapped form is shallow in r²SCAN.", "r²SCAN": 1.24, "HSE06": 1.11, "DD-PBE0": 0.77, "HISS": 0.76, "HSE06, relaxed": 1.06}, {"member": "cell 7, site 113 (In2Ga)", "r²SCAN": 1.39, "HSE06": 1.24, "DD-PBE0": 0.9, "HISS": 0.81, "HSE06, relaxed": 1.18}, {"member": "cell 7, site 115 (In2GaZn)", "note": "Its trapped form is shallow in r²SCAN.", "r²SCAN": 1.45, "HSE06": 1.38, "DD-PBE0": 1.05, "HISS": 1.19, "HSE06, relaxed": 1.35}, {"member": "cell 7, site 151 (In4)", "note": "Its trapped form is shallow in r²SCAN.", "r²SCAN": 1.19, "HSE06": 1.0, "DD-PBE0": 0.67, "HISS": 0.66, "HSE06, relaxed": 0.96}, {"member": "cell 8, site 108 (In2Zn2)", "note": "Its trapped form is shallow in r²SCAN.", "r²SCAN": 1.48, "HSE06": 1.38, "DD-PBE0": 1.05, "HISS": 1.1, "HSE06, relaxed": 1.34}, {"member": "cell 8, site 110 (In2Zn2)", "note": "Its trapped form is shallow in r²SCAN.", "r²SCAN": 1.21, "HSE06": 1.05, "DD-PBE0": 0.72, "HISS": 0.76, "HSE06, relaxed": 1.02}, {"member": "cell 8, site 148 (InGa2)", "note": "Its trapped form is shallow in r²SCAN.", "r²SCAN": 1.61, "HSE06": 1.4, "DD-PBE0": 1.06, "HISS": 1.04, "HSE06, relaxed": 1.38}], "agreement": {"margin": 0.05, "all methods": {"on_each_member's_sign": {"agree": 24, "disagree": 0}, "on_each_pair's_order": {"agree": 211, "disagree": 14, "too_close_to_tell": 51}}, "HSE06 against r²SCAN": {"on_each_member's_sign": {"agree": 24, "disagree": 0}, "on_each_pair's_order": {"agree": 237, "disagree": 0, "too_close_to_tell": 39}, "mean_difference": -0.151, "mean_absolute_difference_as_percent_of_the_mean_size": 12.8, "mean_absolute_difference_in_changes_between_members_as_percent_of_their_mean_size": 19.7}, "DD-PBE0 against r²SCAN": {"on_each_member's_sign": {"agree": 24, "disagree": 0}, "on_each_pair's_order": {"agree": 234, "disagree": 0, "too_close_to_tell": 42}, "mean_difference": -0.485, "mean_absolute_difference_as_percent_of_the_mean_size": 41.2, "mean_absolute_difference_in_changes_between_members_as_percent_of_their_mean_size": 21.1}, "HISS against r²SCAN": {"on_each_member's_sign": {"agree": 24, "disagree": 0}, "on_each_pair's_order": {"agree": 213, "disagree": 14, "too_close_to_tell": 49}, "mean_difference": -0.469, "mean_absolute_difference_as_percent_of_the_mean_size": 39.9, "mean_absolute_difference_in_changes_between_members_as_percent_of_their_mean_size": 46.8}, "HSE06, relaxed against r²SCAN": {"on_each_member's_sign": {"agree": 24, "disagree": 0}, "on_each_pair's_order": {"agree": 235, "disagree": 1, "too_close_to_tell": 40}, "mean_difference": -0.194, "mean_absolute_difference_as_percent_of_the_mean_size": 16.5, "mean_absolute_difference_in_changes_between_members_as_percent_of_their_mean_size": 19.7}}}, {"quantity": "the formation energy at charge +1, in eV", "methods_and_checks": ["Plane-wave PAW DFT, in periodic amorphous cells of about 72 metal atoms that a learned potential quenched and r²SCAN relaxed. r²SCAN found the structures, and the hybrids are single points there. DD-PBE0 has 1/ε∞ of exact exchange, and HISS is a double range-separated hybrid. \"HSE06, relaxed\" is no single point, but has each structure converged again in HSE06. At each charge DFT relaxed starting structures about the site, and for a full shell that stayed there a learned potential proposed more. The lowest form at the site was taken, which needn't be the lowest in the cell. Where hops were searched, it then settled, step by step, into any lower minimum that it reaches with its electrons kept, either over less than 0.2 eV or, if that minimum is no hop away, by a way no higher than its lowest hop. Values are for the settled form unless they say otherwise. Only forms with the H on metal were searched, and a hydroxyl beside trapped electrons may lie lower. Further electrons count as the defect's if a metal within 4.2 Å of the H has a good share of them, so their trap may be a new bond beside it. Some starts at −1 moved metals or an O by 1 to 3 Å to make room for one, and how fast such a form arises is unknown. The learned potential followed up only the first round of those starts, and only where that gave a new or lower form. A formation energy has the Fermi level at the conduction edge, counts O from ½O₂ and H from ½H₂ at rest, and has Kumagai and Oba's correction for a charge's images. A level (q/q′) is the Fermi level at which those charges tie. Levels are counted from the same method's conduction edge in the perfect cell, with its atoms at rest, so a negative one is in the gap and a positive one in the band. A site that has no such form, as one that traps nothing, has no value. From each method's conduction edge, 29 levels lay on average 0.57 eV higher in r²SCAN than in the RPA with G₀W₀'s edge, and 0.40 higher in HSE06 (19 and 14% of G₀W₀'s gap). DD-PBE0's and HISS's differed from the RPA's by 2 and 5% of it (root mean squares), though their gaps are 17% wider. In a larger sample r²SCAN's offset from the RPA was about 60% greater in Ga₂O₃ than in In-rich films, and HSE06's 35% (from seven and eight levels), so both probably understate a fall in levels with Ga. Shallow forms may ionise in a larger cell, and are commonest in films with little Ga. We found no measured thermodynamic level or formation energy of this defect in an amorphous film, so those and their trends with composition are unchecked. In crystalline ZnO, r²SCAN makes H on an O site a shallow donor, as is observed. Five of hydrogen's harmonic wavenumbers in crystalline ZnO and In₂O₃ were 5.3% from measured ones in r²SCAN (root mean square, with the stretches' anharmonicity taken out), which just misses our bar of 5%. This defect's two were 8% low and 5% high. HSE06's gap of amorphous InGaZnO₄ is 21% under measured ones, and DD-PBE0's and HISS's are 8 to 9% over."], "members": [{"member": "cell 1, site 112 (In2Ga)", "r²SCAN": 2.82, "HSE06": 2.97, "DD-PBE0": 3.34, "HISS": 3.72, "HSE06, relaxed": 3.01}, {"member": "cell 1, site 124 (In3)", "note": "Its own metals are InZn3.", "r²SCAN": 2.27, "HSE06": 2.11, "DD-PBE0": 2.45, "HISS": 2.44, "HSE06, relaxed": 2.14}, {"member": "cell 1, site 95 (In2Zn)", "r²SCAN": 2.44, "HSE06": 2.4, "DD-PBE0": 2.75, "HISS": 2.98, "HSE06, relaxed": 2.44}, {"member": "cell 2, site 106 (In3)", "r²SCAN": 2.5, "HSE06": 2.47, "DD-PBE0": 2.83, "HISS": 3.09, "HSE06, relaxed": 2.52}, {"member": "cell 2, site 159 (In2Zn2)", "r²SCAN": 3.15, "HSE06": 3.15, "DD-PBE0": 3.5, "HISS": 3.77, "HSE06, relaxed": 3.18}, {"member": "cell 2, site 160 (In3)", "r²SCAN": 3.25, "HSE06": 3.38, "DD-PBE0": 3.74, "HISS": 4.14, "HSE06, relaxed": 3.4}, {"member": "cell 3, site 118 (In2Zn2)", "note": "Its defect led to a lower form of the cell.", "r²SCAN": 2.49, "HSE06": 2.48, "DD-PBE0": 2.83, "HISS": 3.1, "HSE06, relaxed": 2.52}, {"member": "cell 3, site 136 (In3Ga)", "r²SCAN": 3.34, "HSE06": 3.37, "DD-PBE0": 3.74, "HISS": 4.11, "HSE06, relaxed": 3.43}, {"member": "cell 3, site 71 (In2GaZn)", "r²SCAN": 2.77, "HSE06": 2.6, "DD-PBE0": 2.94, "HISS": 3.0, "HSE06, relaxed": 2.65}, {"member": "cell 4, site 114 (In2Zn)", "r²SCAN": 2.57, "HSE06": 2.6, "DD-PBE0": 2.95, "HISS": 3.19, "HSE06, relaxed": 2.63}, {"member": "cell 4, site 144 (InZn3)", "r²SCAN": 2.54, "HSE06": 2.54, "DD-PBE0": 2.89, "HISS": 3.13, "HSE06, relaxed": 2.58}, {"member": "cell 4, site 160 (In3Ga)", "r²SCAN": 3.28, "HSE06": 3.19, "DD-PBE0": 3.54, "HISS": 3.74, "HSE06, relaxed": 3.23}, {"member": "cell 5, site 107 (In3Zn)", "r²SCAN": 3.23, "HSE06": 3.28, "DD-PBE0": 3.64, "HISS": 3.96, "HSE06, relaxed": 3.31}, {"member": "cell 5, site 126 (In3)", "r²SCAN": 2.5, "HSE06": 2.44, "DD-PBE0": 2.79, "HISS": 3.1, "HSE06, relaxed": 2.46}, {"member": "cell 5, site 99 (In3Zn)", "r²SCAN": 2.53, "HSE06": 2.47, "DD-PBE0": 2.83, "HISS": 3.06, "HSE06, relaxed": 2.5}, {"member": "cell 6, site 152 (In2Zn2)", "r²SCAN": 2.63, "HSE06": 2.6, "DD-PBE0": 2.96, "HISS": 3.23, "HSE06, relaxed": 2.65}, {"member": "cell 6, site 71 (In2GaZn)", "r²SCAN": 2.41, "HSE06": 2.33, "DD-PBE0": 2.68, "HISS": 2.84, "HSE06, relaxed": 2.36}, {"member": "cell 6, site 84 (In4)", "r²SCAN": 3.32, "HSE06": 3.33, "DD-PBE0": 3.69, "HISS": 4.03, "HSE06, relaxed": 3.37}, {"member": "cell 7, site 113 (In2Ga)", "r²SCAN": 2.87, "HSE06": 2.81, "DD-PBE0": 3.16, "HISS": 3.37, "HSE06, relaxed": 2.85}, {"member": "cell 7, site 115 (In2GaZn)", "r²SCAN": 2.66, "HSE06": 2.59, "DD-PBE0": 2.94, "HISS": 3.14, "HSE06, relaxed": 2.62}, {"member": "cell 7, site 151 (In4)", "r²SCAN": 2.75, "HSE06": 2.6, "DD-PBE0": 2.95, "HISS": 3.11, "HSE06, relaxed": 2.64}, {"member": "cell 8, site 108 (In2Zn2)", "r²SCAN": 1.93, "HSE06": 1.82, "DD-PBE0": 2.16, "HISS": 2.22, "HSE06, relaxed": 1.85}, {"member": "cell 8, site 110 (In2Zn2)", "r²SCAN": 2.69, "HSE06": 2.67, "DD-PBE0": 3.03, "HISS": 3.29, "HSE06, relaxed": 2.7}, {"member": "cell 8, site 148 (InGa2)", "r²SCAN": 2.01, "HSE06": 1.97, "DD-PBE0": 2.31, "HISS": 2.5, "HSE06, relaxed": 1.98}], "agreement": {"margin": 0.05, "all methods": {"on_each_member's_sign": {"agree": 24, "disagree": 0}, "on_each_pair's_order": {"agree": 218, "disagree": 14, "too_close_to_tell": 44}}, "HSE06 against r²SCAN": {"on_each_member's_sign": {"agree": 24, "disagree": 0}, "on_each_pair's_order": {"agree": 236, "disagree": 2, "too_close_to_tell": 38}, "mean_difference": -0.0325, "mean_absolute_difference_as_percent_of_the_mean_size": 2.4, "mean_absolute_difference_in_changes_between_members_as_percent_of_their_mean_size": 19.8}, "DD-PBE0 against r²SCAN": {"on_each_member's_sign": {"agree": 24, "disagree": 0}, "on_each_pair's_order": {"agree": 235, "disagree": 2, "too_close_to_tell": 39}, "mean_difference": 0.32, "mean_absolute_difference_as_percent_of_the_mean_size": 11.8, "mean_absolute_difference_in_changes_between_members_as_percent_of_their_mean_size": 21.4}, "HISS against r²SCAN": {"on_each_member's_sign": {"agree": 24, "disagree": 0}, "on_each_pair's_order": {"agree": 221, "disagree": 14, "too_close_to_tell": 41}, "mean_difference": 0.555, "mean_absolute_difference_as_percent_of_the_mean_size": 20.5, "mean_absolute_difference_in_changes_between_members_as_percent_of_their_mean_size": 45.3}, "HSE06, relaxed against r²SCAN": {"on_each_member's_sign": {"agree": 24, "disagree": 0}, "on_each_pair's_order": {"agree": 236, "disagree": 1, "too_close_to_tell": 39}, "mean_difference": 0.00292, "mean_absolute_difference_as_percent_of_the_mean_size": 2.3, "mean_absolute_difference_in_changes_between_members_as_percent_of_their_mean_size": 20.0}}}, {"quantity": "the formation energy at charge −1, in eV", "methods_and_checks": ["Plane-wave PAW DFT, in periodic amorphous cells of about 72 metal atoms that a learned potential quenched and r²SCAN relaxed. r²SCAN found the structures, and the hybrids are single points there. DD-PBE0 has 1/ε∞ of exact exchange, and HISS is a double range-separated hybrid. \"HSE06, relaxed\" is no single point, but has each structure converged again in HSE06. At each charge DFT relaxed starting structures about the site, and for a full shell that stayed there a learned potential proposed more. The lowest form at the site was taken, which needn't be the lowest in the cell. Where hops were searched, it then settled, step by step, into any lower minimum that it reaches with its electrons kept, either over less than 0.2 eV or, if that minimum is no hop away, by a way no higher than its lowest hop. Values are for the settled form unless they say otherwise. Only forms with the H on metal were searched, and a hydroxyl beside trapped electrons may lie lower. Further electrons count as the defect's if a metal within 4.2 Å of the H has a good share of them, so their trap may be a new bond beside it. Some starts at −1 moved metals or an O by 1 to 3 Å to make room for one, and how fast such a form arises is unknown. The learned potential followed up only the first round of those starts, and only where that gave a new or lower form. A formation energy has the Fermi level at the conduction edge, counts O from ½O₂ and H from ½H₂ at rest, and has Kumagai and Oba's correction for a charge's images. A level (q/q′) is the Fermi level at which those charges tie. Levels are counted from the same method's conduction edge in the perfect cell, with its atoms at rest, so a negative one is in the gap and a positive one in the band. A site that has no such form, as one that traps nothing, has no value. From each method's conduction edge, 29 levels lay on average 0.57 eV higher in r²SCAN than in the RPA with G₀W₀'s edge, and 0.40 higher in HSE06 (19 and 14% of G₀W₀'s gap). DD-PBE0's and HISS's differed from the RPA's by 2 and 5% of it (root mean squares), though their gaps are 17% wider. In a larger sample r²SCAN's offset from the RPA was about 60% greater in Ga₂O₃ than in In-rich films, and HSE06's 35% (from seven and eight levels), so both probably understate a fall in levels with Ga. Shallow forms may ionise in a larger cell, and are commonest in films with little Ga. We found no measured thermodynamic level or formation energy of this defect in an amorphous film, so those and their trends with composition are unchecked. In crystalline ZnO, r²SCAN makes H on an O site a shallow donor, as is observed. Five of hydrogen's harmonic wavenumbers in crystalline ZnO and In₂O₃ were 5.3% from measured ones in r²SCAN (root mean square, with the stretches' anharmonicity taken out), which just misses our bar of 5%. This defect's two were 8% low and 5% high. HSE06's gap of amorphous InGaZnO₄ is 21% under measured ones, and DD-PBE0's and HISS's are 8 to 9% over."], "members": [{"member": "cell 1, site 112 (In2Ga)", "note": "Its trapped form is shallow in r²SCAN.", "r²SCAN": 4.52, "HSE06": 4.19, "DD-PBE0": 3.89, "HISS": 4.28, "HSE06, relaxed": 4.15}, {"member": "cell 1, site 124 (In3)", "r²SCAN": 3.77, "HSE06": 3.31, "DD-PBE0": 2.98, "HISS": 3.14, "HSE06, relaxed": 3.28}, {"member": "cell 1, site 95 (In2Zn)", "r²SCAN": 4.02, "HSE06": 3.65, "DD-PBE0": 3.32, "HISS": 3.55, "HSE06, relaxed": 3.63}, {"member": "cell 2, site 106 (In3)", "note": "Its trapped form is shallow in r²SCAN.", "r²SCAN": 5.57, "HSE06": 5.16, "DD-PBE0": 4.86, "HISS": 5.27, "HSE06, relaxed": 5.11}, {"member": "cell 2, site 159 (In2Zn2)", "note": "Its trapped form is shallow in r²SCAN.", "r²SCAN": 5.06, "HSE06": 4.67, "DD-PBE0": 4.37, "HISS": 4.73, "HSE06, relaxed": 4.61}, {"member": "cell 2, site 160 (In3)", "note": "Its trapped form is shallow in r²SCAN.", "r²SCAN": 4.47, "HSE06": 4.23, "DD-PBE0": 3.93, "HISS": 4.37, "HSE06, relaxed": 4.18}, {"member": "cell 3, site 118 (In2Zn2)", "note": "Its defect led to a lower form of the cell. Its trapped form is shallow in r²SCAN.", "r²SCAN": 5.05, "HSE06": 4.71, "DD-PBE0": 4.41, "HISS": 4.72, "HSE06, relaxed": 4.64}, {"member": "cell 3, site 136 (In3Ga)", "r²SCAN": 5.28, "HSE06": 4.81, "DD-PBE0": 4.49, "HISS": 4.72, "HSE06, relaxed": 4.75}, {"member": "cell 3, site 71 (In2GaZn)", "r²SCAN": 5.46, "HSE06": 5.14, "DD-PBE0": 4.82, "HISS": 5.18, "HSE06, relaxed": 5.09}, {"member": "cell 4, site 114 (In2Zn)", "note": "Its trapped form is shallow in r²SCAN.", "r²SCAN": 4.81, "HSE06": 4.5, "DD-PBE0": 4.19, "HISS": 4.64, "HSE06, relaxed": 4.45}, {"member": "cell 4, site 144 (InZn3)", "note": "Its trapped form is shallow in r²SCAN.", "r²SCAN": 4.13, "HSE06": 3.9, "DD-PBE0": 3.64, "HISS": 4.12, "HSE06, relaxed": 3.79}, {"member": "cell 4, site 160 (In3Ga)", "note": "Its trapped form is shallow in r²SCAN.", "r²SCAN": 4.88, "HSE06": 4.53, "DD-PBE0": 4.21, "HISS": 4.58, "HSE06, relaxed": 4.47}, {"member": "cell 5, site 107 (In3Zn)", "note": "Its trapped form is shallow in r²SCAN.", "r²SCAN": 6.04, "HSE06": 5.84, "DD-PBE0": 5.54, "HISS": 6.17, "HSE06, relaxed": 5.8}, {"member": "cell 5, site 126 (In3)", "note": "Its trapped form is shallow in r²SCAN.", "r²SCAN": 4.73, "HSE06": 4.24, "DD-PBE0": 3.92, "HISS": 4.12, "HSE06, relaxed": 4.2}, {"member": "cell 5, site 99 (In3Zn)", "note": "Its trapped form is shallow in r²SCAN.", "r²SCAN": 4.73, "HSE06": 4.25, "DD-PBE0": 3.93, "HISS": 4.12, "HSE06, relaxed": 4.2}, {"member": "cell 6, site 152 (In2Zn2)", "note": "Its trapped form is shallow in r²SCAN.", "r²SCAN": 4.58, "HSE06": 4.31, "DD-PBE0": 4.01, "HISS": 4.44, "HSE06, relaxed": 4.24}, {"member": "cell 6, site 71 (In2GaZn)", "note": "Its trapped form is shallow in r²SCAN.", "r²SCAN": 4.9, "HSE06": 4.48, "DD-PBE0": 4.15, "HISS": 4.37, "HSE06, relaxed": 4.45}, {"member": "cell 6, site 84 (In4)", "note": "Its trapped form is shallow in r²SCAN.", "r²SCAN": 5.28, "HSE06": 4.89, "DD-PBE0": 4.58, "HISS": 5.02, "HSE06, relaxed": 4.84}, {"member": "cell 7, site 113 (In2Ga)", "r²SCAN": 4.68, "HSE06": 4.19, "DD-PBE0": 3.85, "HISS": 3.91, "HSE06, relaxed": 4.13}, {"member": "cell 7, site 115 (In2GaZn)", "note": "Its trapped form is shallow in r²SCAN.", "r²SCAN": 5.56, "HSE06": 5.34, "DD-PBE0": 5.04, "HISS": 5.53, "HSE06, relaxed": 5.32}, {"member": "cell 7, site 151 (In4)", "note": "Its trapped form is shallow in r²SCAN.", "r²SCAN": 4.96, "HSE06": 4.59, "DD-PBE0": 4.28, "HISS": 4.58, "HSE06, relaxed": 4.54}, {"member": "cell 8, site 108 (In2Zn2)", "note": "Its trapped form is shallow in r²SCAN.", "r²SCAN": 4.51, "HSE06": 4.15, "DD-PBE0": 3.84, "HISS": 4.13, "HSE06, relaxed": 4.11}, {"member": "cell 8, site 110 (In2Zn2)", "note": "Its trapped form is shallow in r²SCAN.", "r²SCAN": 5.1, "HSE06": 4.78, "DD-PBE0": 4.47, "HISS": 4.81, "HSE06, relaxed": 4.75}, {"member": "cell 8, site 148 (InGa2)", "note": "Its trapped form is shallow in r²SCAN.", "r²SCAN": 5.23, "HSE06": 4.77, "DD-PBE0": 4.43, "HISS": 4.57, "HSE06, relaxed": 4.74}], "agreement": {"margin": 0.05, "all methods": {"on_each_member's_sign": {"agree": 24, "disagree": 0}, "on_each_pair's_order": {"agree": 230, "disagree": 20, "too_close_to_tell": 26}}, "HSE06 against r²SCAN": {"on_each_member's_sign": {"agree": 24, "disagree": 0}, "on_each_pair's_order": {"agree": 248, "disagree": 3, "too_close_to_tell": 25}, "mean_difference": -0.362, "mean_absolute_difference_as_percent_of_the_mean_size": 7.4, "mean_absolute_difference_in_changes_between_members_as_percent_of_their_mean_size": 17.2}, "DD-PBE0 against r²SCAN": {"on_each_member's_sign": {"agree": 24, "disagree": 0}, "on_each_pair's_order": {"agree": 246, "disagree": 4, "too_close_to_tell": 26}, "mean_difference": -0.674, "mean_absolute_difference_as_percent_of_the_mean_size": 13.8, "mean_absolute_difference_in_changes_between_members_as_percent_of_their_mean_size": 19.6}, "HISS against r²SCAN": {"on_each_member's_sign": {"agree": 24, "disagree": 0}, "on_each_pair's_order": {"agree": 231, "disagree": 20, "too_close_to_tell": 25}, "mean_difference": -0.344, "mean_absolute_difference_as_percent_of_the_mean_size": 7.3, "mean_absolute_difference_in_changes_between_members_as_percent_of_their_mean_size": 44.0}, "HSE06, relaxed against r²SCAN": {"on_each_member's_sign": {"agree": 24, "disagree": 0}, "on_each_pair's_order": {"agree": 247, "disagree": 1, "too_close_to_tell": 28}, "mean_absolute_difference_as_percent_of_the_mean_size": 8.4, "mean_absolute_difference_in_changes_between_members_as_percent_of_their_mean_size": 16.8}}}, {"quantity": "the energy of filling the same site's vacancy from H₂, from charge 0 to +1, for each H and with electrons at the conduction edge, in eV", "methods_and_checks": ["Plane-wave PAW DFT, in periodic amorphous cells of about 72 metal atoms that a learned potential quenched and r²SCAN relaxed. r²SCAN found the structures, and the hybrids are single points there. DD-PBE0 has 1/ε∞ of exact exchange, and HISS is a double range-separated hybrid. \"HSE06, relaxed\" is no single point, but has each structure converged again in HSE06. At each charge DFT relaxed starting structures about the site, and for a full shell that stayed there a learned potential proposed more. The lowest form at the site was taken, which needn't be the lowest in the cell. Where hops were searched, it then settled, step by step, into any lower minimum that it reaches with its electrons kept, either over less than 0.2 eV or, if that minimum is no hop away, by a way no higher than its lowest hop. Values are for the settled form unless they say otherwise. Only forms with the H on metal were searched, and a hydroxyl beside trapped electrons may lie lower. Further electrons count as the defect's if a metal within 4.2 Å of the H has a good share of them, so their trap may be a new bond beside it. Some starts at −1 moved metals or an O by 1 to 3 Å to make room for one, and how fast such a form arises is unknown. The learned potential followed up only the first round of those starts, and only where that gave a new or lower form. A formation energy has the Fermi level at the conduction edge, counts O from ½O₂ and H from ½H₂ at rest, and has Kumagai and Oba's correction for a charge's images. A level (q/q′) is the Fermi level at which those charges tie. Levels are counted from the same method's conduction edge in the perfect cell, with its atoms at rest, so a negative one is in the gap and a positive one in the band. A site that has no such form, as one that traps nothing, has no value. From each method's conduction edge, 29 levels lay on average 0.57 eV higher in r²SCAN than in the RPA with G₀W₀'s edge, and 0.40 higher in HSE06 (19 and 14% of G₀W₀'s gap). DD-PBE0's and HISS's differed from the RPA's by 2 and 5% of it (root mean squares), though their gaps are 17% wider. In a larger sample r²SCAN's offset from the RPA was about 60% greater in Ga₂O₃ than in In-rich films, and HSE06's 35% (from seven and eight levels), so both probably understate a fall in levels with Ga. Shallow forms may ionise in a larger cell, and are commonest in films with little Ga. We found no measured thermodynamic level or formation energy of this defect in an amorphous film, so those and their trends with composition are unchecked. In crystalline ZnO, r²SCAN makes H on an O site a shallow donor, as is observed. Five of hydrogen's harmonic wavenumbers in crystalline ZnO and In₂O₃ were 5.3% from measured ones in r²SCAN (root mean square, with the stretches' anharmonicity taken out), which just misses our bar of 5%. This defect's two were 8% low and 5% high. HSE06's gap of amorphous InGaZnO₄ is 21% under measured ones, and DD-PBE0's and HISS's are 8 to 9% over."], "members": [{"member": "cell 1, site 112 (In2Ga)", "note": "The bare vacancy is shallow in r²SCAN.", "r²SCAN": -1.07, "HSE06": -0.77, "DD-PBE0": -0.45, "HISS": -0.53, "HSE06, relaxed": -0.72}, {"member": "cell 1, site 124 (In3)", "r²SCAN": -0.29, "HSE06": -0.22, "DD-PBE0": 0.09, "HISS": -0.22, "HSE06, relaxed": -0.2}, {"member": "cell 1, site 95 (In2Zn)", "note": "The bare vacancy is shallow in r²SCAN.", "HSE06": -0.28, "DD-PBE0": 0.02, "HISS": -0.19, "HSE06, relaxed": -0.22}, {"member": "cell 2, site 106 (In3)", "r²SCAN": -0.71, "HSE06": -0.48, "DD-PBE0": -0.16, "HISS": -0.29, "HSE06, relaxed": -0.42}, {"member": "cell 2, site 159 (In2Zn2)", "r²SCAN": -0.85, "HSE06": -0.64, "DD-PBE0": -0.33, "HISS": -0.56, "HSE06, relaxed": -0.53}, {"member": "cell 2, site 160 (In3)", "r²SCAN": -0.16, "HSE06": 0.1, "HISS": 0.29, "HSE06, relaxed": 0.12}, {"member": "cell 3, site 118 (In2Zn2)", "note": "Its defect led to a lower form of the cell.", "r²SCAN": -1.6, "HSE06": -1.42, "DD-PBE0": -1.12, "HISS": -1.33, "HSE06, relaxed": -1.37}, {"member": "cell 3, site 136 (In3Ga)", "r²SCAN": -0.71, "HSE06": -0.33, "DD-PBE0": 0.01, "HISS": 0.1, "HSE06, relaxed": -0.27}, {"member": "cell 3, site 71 (In2GaZn)", "r²SCAN": -1.22, "HSE06": -1.16, "DD-PBE0": -0.85, "HISS": -1.25, "HSE06, relaxed": -1.08}, {"member": "cell 4, site 114 (In2Zn)", "r²SCAN": -0.63, "HSE06": -0.55, "DD-PBE0": -0.25, "HISS": -0.54, "HSE06, relaxed": -0.52}, {"member": "cell 4, site 144 (InZn3)", "r²SCAN": -0.52, "HSE06": -0.36, "DD-PBE0": -0.05, "HISS": -0.27, "HSE06, relaxed": -0.32}, {"member": "cell 4, site 160 (In3Ga)", "note": "The bare vacancy is shallow in r²SCAN.", "r²SCAN": -1.17, "HSE06": -1.04, "DD-PBE0": -0.75, "HISS": -1.08, "HSE06, relaxed": -0.97}, {"member": "cell 5, site 107 (In3Zn)", "note": "The bare vacancy is shallow in r²SCAN.", "r²SCAN": -0.75, "HSE06": -0.58, "DD-PBE0": -0.28, "HISS": -0.49, "HSE06, relaxed": -0.52}, {"member": "cell 5, site 99 (In3Zn)", "r²SCAN": -0.79, "HSE06": -0.57, "DD-PBE0": -0.24, "HISS": -0.35, "HSE06, relaxed": -0.51}, {"member": "cell 6, site 152 (In2Zn2)", "r²SCAN": -0.96, "HSE06": -0.7, "DD-PBE0": -0.37, "HISS": -0.42, "HSE06, relaxed": -0.66}, {"member": "cell 6, site 84 (In4)", "r²SCAN": -0.63, "HSE06": -0.37, "DD-PBE0": -0.05, "HISS": -0.14, "HSE06, relaxed": -0.31}, {"member": "cell 7, site 113 (In2Ga)", "r²SCAN": -0.31, "HSE06": 0.02, "DD-PBE0": 0.37, "HISS": 0.52, "HSE06, relaxed": 0.06}, {"member": "cell 7, site 115 (In2GaZn)", "note": "The bare vacancy is shallow in r²SCAN.", "r²SCAN": -1.04, "HSE06": -0.94, "DD-PBE0": -0.63, "HISS": -0.93, "HSE06, relaxed": -0.9}, {"member": "cell 7, site 151 (In4)", "note": "The bare vacancy is shallow in r²SCAN.", "r²SCAN": -0.76, "HSE06": -0.62, "DD-PBE0": -0.33, "HISS": -0.58, "HSE06, relaxed": -0.56}, {"member": "cell 8, site 108 (In2Zn2)", "note": "The bare vacancy is shallow in r²SCAN.", "r²SCAN": -1.03, "HSE06": -0.94, "DD-PBE0": -0.64, "HISS": -0.96, "HSE06, relaxed": -0.9}, {"member": "cell 8, site 110 (In2Zn2)", "r²SCAN": -1.04, "HSE06": -0.85, "DD-PBE0": -0.54, "HISS": -0.73, "HSE06, relaxed": -0.83}, {"member": "cell 8, site 148 (InGa2)", "note": "The bare vacancy is shallow in r²SCAN.", "r²SCAN": -1.74, "HSE06": -1.57, "DD-PBE0": -1.27, "HISS": -1.53, "HSE06, relaxed": -1.54}]}, {"quantity": "the energy of filling the same site's vacancy from H₂, from charge +2 to +1, for each H and with electrons at the conduction edge, in eV", "methods_and_checks": ["Plane-wave PAW DFT, in periodic amorphous cells of about 72 metal atoms that a learned potential quenched and r²SCAN relaxed. r²SCAN found the structures, and the hybrids are single points there. DD-PBE0 has 1/ε∞ of exact exchange, and HISS is a double range-separated hybrid. \"HSE06, relaxed\" is no single point, but has each structure converged again in HSE06. At each charge DFT relaxed starting structures about the site, and for a full shell that stayed there a learned potential proposed more. The lowest form at the site was taken, which needn't be the lowest in the cell. Where hops were searched, it then settled, step by step, into any lower minimum that it reaches with its electrons kept, either over less than 0.2 eV or, if that minimum is no hop away, by a way no higher than its lowest hop. Values are for the settled form unless they say otherwise. Only forms with the H on metal were searched, and a hydroxyl beside trapped electrons may lie lower. Further electrons count as the defect's if a metal within 4.2 Å of the H has a good share of them, so their trap may be a new bond beside it. Some starts at −1 moved metals or an O by 1 to 3 Å to make room for one, and how fast such a form arises is unknown. The learned potential followed up only the first round of those starts, and only where that gave a new or lower form. A formation energy has the Fermi level at the conduction edge, counts O from ½O₂ and H from ½H₂ at rest, and has Kumagai and Oba's correction for a charge's images. A level (q/q′) is the Fermi level at which those charges tie. Levels are counted from the same method's conduction edge in the perfect cell, with its atoms at rest, so a negative one is in the gap and a positive one in the band. A site that has no such form, as one that traps nothing, has no value. From each method's conduction edge, 29 levels lay on average 0.57 eV higher in r²SCAN than in the RPA with G₀W₀'s edge, and 0.40 higher in HSE06 (19 and 14% of G₀W₀'s gap). DD-PBE0's and HISS's differed from the RPA's by 2 and 5% of it (root mean squares), though their gaps are 17% wider. In a larger sample r²SCAN's offset from the RPA was about 60% greater in Ga₂O₃ than in In-rich films, and HSE06's 35% (from seven and eight levels), so both probably understate a fall in levels with Ga. Shallow forms may ionise in a larger cell, and are commonest in films with little Ga. We found no measured thermodynamic level or formation energy of this defect in an amorphous film, so those and their trends with composition are unchecked. In crystalline ZnO, r²SCAN makes H on an O site a shallow donor, as is observed. Five of hydrogen's harmonic wavenumbers in crystalline ZnO and In₂O₃ were 5.3% from measured ones in r²SCAN (root mean square, with the stretches' anharmonicity taken out), which just misses our bar of 5%. This defect's two were 8% low and 5% high. HSE06's gap of amorphous InGaZnO₄ is 21% under measured ones, and DD-PBE0's and HISS's are 8 to 9% over."], "members": [{"member": "cell 1, site 112 (In2Ga)", "r²SCAN": 0.44, "HSE06": 0.33, "DD-PBE0": -0.02, "HISS": -0.06, "HSE06, relaxed": 0.34}, {"member": "cell 1, site 124 (In3)", "r²SCAN": -0.53, "HSE06": -0.77, "DD-PBE0": -1.13, "HISS": -1.3}, {"member": "cell 2, site 106 (In3)", "r²SCAN": -0.19, "HSE06": -0.26, "DD-PBE0": -0.61, "HISS": -0.65, "HSE06, relaxed": -0.27}, {"member": "cell 2, site 159 (In2Zn2)", "r²SCAN": -0.05, "HSE06": -0.22, "DD-PBE0": -0.58, "HISS": -0.74, "HSE06, relaxed": -0.26}, {"member": "cell 2, site 160 (In3)", "r²SCAN": -0.04, "HSE06": -0.26, "DD-PBE0": -0.63, "HISS": -0.82, "HSE06, relaxed": -0.28}, {"member": "cell 3, site 118 (In2Zn2)", "note": "Its defect led to a lower form of the cell.", "r²SCAN": -0.12, "HSE06": -0.09, "DD-PBE0": -0.43, "HISS": -0.31, "HSE06, relaxed": -0.14}, {"member": "cell 3, site 136 (In3Ga)", "r²SCAN": -0.4, "HSE06": -0.5, "DD-PBE0": -0.86, "HISS": -0.94, "HSE06, relaxed": -0.53}, {"member": "cell 3, site 71 (In2GaZn)", "r²SCAN": -0.47, "HSE06": -0.7, "DD-PBE0": -1.06, "HISS": -1.29, "HSE06, relaxed": -0.74}, {"member": "cell 4, site 114 (In2Zn)", "r²SCAN": 0.19, "HSE06": -0.02, "DD-PBE0": -0.38, "HISS": -0.57, "HSE06, relaxed": -0.05}, {"member": "cell 4, site 144 (InZn3)", "r²SCAN": -0.18, "HSE06": -0.27, "DD-PBE0": -0.62, "HISS": -0.65, "HSE06, relaxed": -0.31}, {"member": "cell 4, site 160 (In3Ga)", "r²SCAN": -0.11, "HSE06": -0.29, "DD-PBE0": -0.66, "HISS": -0.87, "HSE06, relaxed": -0.32}, {"member": "cell 5, site 107 (In3Zn)", "r²SCAN": -0.47, "HSE06": -0.63, "DD-PBE0": -1.0, "HISS": -1.12, "HSE06, relaxed": -0.64}, {"member": "cell 5, site 126 (In3)", "r²SCAN": 0.02, "HSE06": -0.13, "DD-PBE0": -0.48, "HISS": -0.47, "HSE06, relaxed": -0.17}, {"member": "cell 5, site 99 (In3Zn)", "r²SCAN": 0.4, "HSE06": 0.2, "DD-PBE0": -0.16, "HISS": -0.27, "HSE06, relaxed": 0.18}, {"member": "cell 6, site 152 (In2Zn2)", "r²SCAN": -0.2, "HSE06": -0.34, "DD-PBE0": -0.69, "HISS": -0.76}, {"member": "cell 6, site 71 (In2GaZn)", "r²SCAN": 0.81, "HSE06": 0.72, "DD-PBE0": 0.37, "HISS": 0.38, "HSE06, relaxed": 0.65}, {"member": "cell 6, site 84 (In4)", "r²SCAN": 0.24, "HSE06": 0.1, "DD-PBE0": -0.25, "HISS": -0.33, "HSE06, relaxed": 0.06}, {"member": "cell 7, site 113 (In2Ga)", "r²SCAN": -0.05, "HSE06": -0.12, "DD-PBE0": -0.46, "HISS": -0.44, "HSE06, relaxed": -0.12}, {"member": "cell 7, site 151 (In4)", "r²SCAN": 0.47, "HSE06": 0.34, "DD-PBE0": -0.01, "HISS": -0.07}, {"member": "cell 8, site 108 (In2Zn2)", "r²SCAN": -0.57, "HSE06": -0.75, "DD-PBE0": -1.11, "HISS": -1.32, "HSE06, relaxed": -0.76}, {"member": "cell 8, site 110 (In2Zn2)", "r²SCAN": -0.31, "HSE06": -0.44, "DD-PBE0": -0.79, "HISS": -0.85, "HSE06, relaxed": -0.44}, {"member": "cell 8, site 148 (InGa2)", "r²SCAN": 0.89, "HSE06": 0.83, "DD-PBE0": 0.48, "HISS": 0.51, "HSE06, relaxed": 0.79}]}, {"quantity": "the barrier of the lowest hop found at charge +1 (H moves among the metals), in eV", "methods_and_checks": ["Plane-wave PAW DFT, in periodic amorphous cells of about 72 metal atoms that a learned potential quenched and r²SCAN relaxed. r²SCAN found the structures, and the hybrids are single points there. DD-PBE0 has 1/ε∞ of exact exchange, and HISS is a double range-separated hybrid. \"HSE06, relaxed\" is no single point, but has each structure converged again in HSE06. At each charge DFT relaxed starting structures about the site, and for a full shell that stayed there a learned potential proposed more. The lowest form at the site was taken, which needn't be the lowest in the cell. Where hops were searched, it then settled, step by step, into any lower minimum that it reaches with its electrons kept, either over less than 0.2 eV or, if that minimum is no hop away, by a way no higher than its lowest hop. Values are for the settled form unless they say otherwise. Only forms with the H on metal were searched, and a hydroxyl beside trapped electrons may lie lower. Further electrons count as the defect's if a metal within 4.2 Å of the H has a good share of them, so their trap may be a new bond beside it. Some starts at −1 moved metals or an O by 1 to 3 Å to make room for one, and how fast such a form arises is unknown. The learned potential followed up only the first round of those starts, and only where that gave a new or lower form. A hop moves an O or H by over 1.5 Å to another site, or changes what an H is bonded to. It keeps any trapped electrons at every minimum and saddle on its way, and in r²SCAN has a barrier back of at least 0.15 eV. Its barrier is r²SCAN's highest saddle over the start, with no zero-point energy or correction for images. Where it has several, those within 0.1 eV of that one were tested too, and some lower ones, as where its prefactor is large. Its rate adds the waiting time over any of them that lengthens the wait by a quarter or more in some method. An untested one may still be the slowest. A rate is along that one way, and counts no time in any minimum but the start. A hop's end may fall further. A single hop may be undone, so these aren't the activation energies of diffusion. A hop is a site's lowest of its sort in r²SCAN, even where the defect would sooner ionise. A site has no value where none of that sort was converged, and may have none where its search suggests a lower one, so those that have one needn't be typical. Nor has it one in a method in which the hop is shallow, with a filled level at its start or a counted saddle over the conduction edge or within 0.3 eV of it. Against the RPA at the same structures, 36 barriers of defects with H were on average 12% lower in r²SCAN, and 7 to 8% in HSE06 and DD-PBE0, while HISS's scattered by 12%. For 24 of bare vacancies, the root mean square difference was 5% in HSE06 and DD-PBE0, 10% in r²SCAN and 14% in HISS. Converged again in cells eight times as large, in r²SCAN at the lower cutoff, 61 barriers moved by 0.10 eV (root mean square; 12% of their mean), and most where the defect rearranges the film widely. Nine more had saddles whose filled level lay over r²SCAN's conduction edge or within 0.3 eV of it, and at least four of those ionised. Even with their electrons kept at the defect, the nine fell by 25% on average (17% in HSE06 at those structures), and two by over 75%. We found no measured barrier or rate that is known to be this defect's, so these values are unchecked. Models of films' anneals and transistors' drift that were built on like calculations have missed their tests against measurements."], "members": [{"member": "cell 1, site 112 (In2Ga)", "r²SCAN": 0.72, "HSE06": 0.58, "DD-PBE0": 0.57, "HISS": 0.44, "HSE06, relaxed": 0.57}, {"member": "cell 1, site 124 (In3)", "note": "Its own metals are InZn3.", "r²SCAN": 1.84, "HSE06": 1.91, "DD-PBE0": 1.93, "HISS": 2.13, "HSE06, relaxed": 1.91}, {"member": "cell 1, site 95 (In2Zn)", "r²SCAN": 1.12, "HSE06": 1.02, "DD-PBE0": 1.02, "HISS": 0.96, "HSE06, relaxed": 1.0}, {"member": "cell 2, site 159 (In2Zn2)", "r²SCAN": 2.48, "HSE06": 2.51, "DD-PBE0": 2.53, "HISS": 2.71, "HSE06, relaxed": 2.52}, {"member": "cell 2, site 160 (In3)", "r²SCAN": 0.38}, {"member": "cell 3, site 118 (In2Zn2)", "note": "Its defect led to a lower form of the cell. In r²SCAN it would probably ionise first.", "r²SCAN": 1.86, "HSE06": 1.75, "DD-PBE0": 1.75, "HISS": 1.67}, {"member": "cell 3, site 136 (In3Ga)", "r²SCAN": 2.63, "HSE06": 2.65, "DD-PBE0": 2.66, "HISS": 2.78, "HSE06, relaxed": 2.65}, {"member": "cell 3, site 71 (In2GaZn)", "r²SCAN": 1.48, "HSE06": 1.7, "DD-PBE0": 1.74, "HISS": 2.18, "HSE06, relaxed": 1.69}, {"member": "cell 4, site 114 (In2Zn)", "r²SCAN": 1.3, "HSE06": 1.34, "DD-PBE0": 1.34, "HISS": 1.48, "HSE06, relaxed": 1.35}, {"member": "cell 4, site 144 (InZn3)", "r²SCAN": 1.47, "HSE06": 1.52, "DD-PBE0": 1.53, "HISS": 1.59, "HSE06, relaxed": 1.51}, {"member": "cell 4, site 160 (In3Ga)", "r²SCAN": 0.99, "HSE06": 0.85, "DD-PBE0": 0.84, "HISS": 0.66, "HSE06, relaxed": 0.83}, {"member": "cell 5, site 107 (In3Zn)", "r²SCAN": 2.29, "HSE06": 2.23, "DD-PBE0": 2.24, "HISS": 2.26, "HSE06, relaxed": 2.21}, {"member": "cell 5, site 126 (In3)", "r²SCAN": 1.17, "HSE06": 1.18, "DD-PBE0": 1.18, "HISS": 1.13, "HSE06, relaxed": 1.19}, {"member": "cell 5, site 99 (In3Zn)", "note": "In r²SCAN it would probably ionise first.", "r²SCAN": 0.7, "HSE06": 0.75, "DD-PBE0": 0.75, "HISS": 0.82, "HSE06, relaxed": 0.75}, {"member": "cell 6, site 152 (In2Zn2)", "r²SCAN": 1.26, "HSE06": 1.3, "DD-PBE0": 1.31, "HISS": 1.43, "HSE06, relaxed": 1.29}, {"member": "cell 6, site 71 (In2GaZn)", "r²SCAN": 1.4, "HSE06": 1.46, "DD-PBE0": 1.48, "HISS": 1.62, "HSE06, relaxed": 1.48}, {"member": "cell 7, site 115 (In2GaZn)", "r²SCAN": 1.44, "HSE06": 1.37, "DD-PBE0": 1.38, "HISS": 1.41, "HSE06, relaxed": 1.39}, {"member": "cell 7, site 151 (In4)", "r²SCAN": 0.94, "HSE06": 1.05, "DD-PBE0": 1.07, "HISS": 1.26, "HSE06, relaxed": 1.05}, {"member": "cell 8, site 108 (In2Zn2)", "r²SCAN": 0.65, "HSE06": 0.72, "DD-PBE0": 0.73, "HISS": 0.85, "HSE06, relaxed": 0.72}, {"member": "cell 8, site 110 (In2Zn2)", "r²SCAN": 2.19, "HSE06": 2.22, "DD-PBE0": 2.23, "HISS": 2.27, "HSE06, relaxed": 2.22}, {"member": "cell 8, site 148 (InGa2)", "note": "In r²SCAN it would probably ionise first.", "r²SCAN": 1.01, "HSE06": 1.0, "DD-PBE0": 1.01, "HISS": 1.03, "HSE06, relaxed": 1.0}]}, {"quantity": "the barrier of the lowest hop found at charge +1 (from H on metal to a hydroxyl), in eV", "methods_and_checks": ["Plane-wave PAW DFT, in periodic amorphous cells of about 72 metal atoms that a learned potential quenched and r²SCAN relaxed. r²SCAN found the structures, and the hybrids are single points there. DD-PBE0 has 1/ε∞ of exact exchange, and HISS is a double range-separated hybrid. \"HSE06, relaxed\" is no single point, but has each structure converged again in HSE06. At each charge DFT relaxed starting structures about the site, and for a full shell that stayed there a learned potential proposed more. The lowest form at the site was taken, which needn't be the lowest in the cell. Where hops were searched, it then settled, step by step, into any lower minimum that it reaches with its electrons kept, either over less than 0.2 eV or, if that minimum is no hop away, by a way no higher than its lowest hop. Values are for the settled form unless they say otherwise. Only forms with the H on metal were searched, and a hydroxyl beside trapped electrons may lie lower. Further electrons count as the defect's if a metal within 4.2 Å of the H has a good share of them, so their trap may be a new bond beside it. Some starts at −1 moved metals or an O by 1 to 3 Å to make room for one, and how fast such a form arises is unknown. The learned potential followed up only the first round of those starts, and only where that gave a new or lower form. A hop moves an O or H by over 1.5 Å to another site, or changes what an H is bonded to. It keeps any trapped electrons at every minimum and saddle on its way, and in r²SCAN has a barrier back of at least 0.15 eV. Its barrier is r²SCAN's highest saddle over the start, with no zero-point energy or correction for images. Where it has several, those within 0.1 eV of that one were tested too, and some lower ones, as where its prefactor is large. Its rate adds the waiting time over any of them that lengthens the wait by a quarter or more in some method. An untested one may still be the slowest. A rate is along that one way, and counts no time in any minimum but the start. A hop's end may fall further. A single hop may be undone, so these aren't the activation energies of diffusion. A hop is a site's lowest of its sort in r²SCAN, even where the defect would sooner ionise. A site has no value where none of that sort was converged, and may have none where its search suggests a lower one, so those that have one needn't be typical. Nor has it one in a method in which the hop is shallow, with a filled level at its start or a counted saddle over the conduction edge or within 0.3 eV of it. Against the RPA at the same structures, 36 barriers of defects with H were on average 12% lower in r²SCAN, and 7 to 8% in HSE06 and DD-PBE0, while HISS's scattered by 12%. For 24 of bare vacancies, the root mean square difference was 5% in HSE06 and DD-PBE0, 10% in r²SCAN and 14% in HISS. Converged again in cells eight times as large, in r²SCAN at the lower cutoff, 61 barriers moved by 0.10 eV (root mean square; 12% of their mean), and most where the defect rearranges the film widely. Nine more had saddles whose filled level lay over r²SCAN's conduction edge or within 0.3 eV of it, and at least four of those ionised. Even with their electrons kept at the defect, the nine fell by 25% on average (17% in HSE06 at those structures), and two by over 75%. We found no measured barrier or rate that is known to be this defect's, so these values are unchecked. Models of films' anneals and transistors' drift that were built on like calculations have missed their tests against measurements."], "members": [{"member": "cell 1, site 112 (In2Ga)", "r²SCAN": 0.79, "HSE06": 0.71, "DD-PBE0": 0.72, "HISS": 0.75, "HSE06, relaxed": 0.7}, {"member": "cell 1, site 124 (In3)", "note": "Its own metals are InZn3.", "r²SCAN": 0.71, "HSE06": 0.72, "DD-PBE0": 0.74, "HISS": 0.95, "HSE06, relaxed": 0.74}, {"member": "cell 1, site 95 (In2Zn)", "r²SCAN": 1.0, "HSE06": 1.03, "DD-PBE0": 1.05, "HISS": 1.19, "HSE06, relaxed": 1.03}, {"member": "cell 2, site 106 (In3)", "r²SCAN": 1.37, "HSE06": 1.41, "DD-PBE0": 1.43, "HISS": 1.67, "HSE06, relaxed": 1.41}, {"member": "cell 2, site 159 (In2Zn2)", "r²SCAN": 0.99, "HSE06": 1.08, "DD-PBE0": 1.11, "HISS": 1.39, "HSE06, relaxed": 1.06}, {"member": "cell 2, site 160 (In3)", "r²SCAN": 0.58, "HSE06": 0.65, "DD-PBE0": 0.67, "HISS": 0.86, "HSE06, relaxed": 0.67}, {"member": "cell 3, site 118 (In2Zn2)", "note": "Its defect led to a lower form of the cell. In r²SCAN it would probably ionise first.", "r²SCAN": 1.61, "HSE06": 1.65, "DD-PBE0": 1.67, "HISS": 1.89, "HSE06, relaxed": 1.65}, {"member": "cell 3, site 136 (In3Ga)", "r²SCAN": 1.6, "HSE06": 1.71, "DD-PBE0": 1.73, "HISS": 1.94, "HSE06, relaxed": 1.7}, {"member": "cell 3, site 71 (In2GaZn)", "r²SCAN": 1.21, "HSE06": 1.4, "DD-PBE0": 1.44, "HISS": 1.82, "HSE06, relaxed": 1.4}, {"member": "cell 4, site 114 (In2Zn)", "r²SCAN": 0.93, "HSE06": 1.02, "DD-PBE0": 1.04, "HISS": 1.33, "HSE06, relaxed": 1.03}, {"member": "cell 4, site 144 (InZn3)", "r²SCAN": 0.9, "HSE06": 0.94, "DD-PBE0": 0.97, "HISS": 1.18, "HSE06, relaxed": 0.94}, {"member": "cell 4, site 160 (In3Ga)", "r²SCAN": 1.68, "HSE06": 1.73, "DD-PBE0": 1.76, "HISS": 2.0, "HSE06, relaxed": 1.73}, {"member": "cell 5, site 107 (In3Zn)", "r²SCAN": 1.45, "HSE06": 1.52, "DD-PBE0": 1.55, "HISS": 1.79, "HSE06, relaxed": 1.5}, {"member": "cell 6, site 152 (In2Zn2)", "r²SCAN": 1.42, "HSE06": 1.58, "DD-PBE0": 1.62, "HISS": 1.97}, {"member": "cell 6, site 71 (In2GaZn)", "r²SCAN": 0.65, "HSE06": 0.69, "DD-PBE0": 0.72, "HISS": 0.94, "HSE06, relaxed": 0.7}, {"member": "cell 6, site 84 (In4)", "r²SCAN": 1.16, "HSE06": 1.26, "DD-PBE0": 1.29, "HISS": 1.56, "HSE06, relaxed": 1.25}, {"member": "cell 7, site 113 (In2Ga)", "r²SCAN": 0.87, "HSE06": 0.94, "DD-PBE0": 0.96, "HISS": 1.18, "HSE06, relaxed": 0.95}, {"member": "cell 7, site 115 (In2GaZn)", "r²SCAN": 0.75, "HSE06": 0.82, "DD-PBE0": 0.84, "HISS": 1.06, "HSE06, relaxed": 0.82}, {"member": "cell 7, site 151 (In4)", "r²SCAN": 1.26, "HSE06": 1.37, "DD-PBE0": 1.41, "HISS": 1.68, "HSE06, relaxed": 1.35}, {"member": "cell 8, site 108 (In2Zn2)", "r²SCAN": 0.6, "HSE06": 0.64, "DD-PBE0": 0.65, "HISS": 0.78, "HSE06, relaxed": 0.64}, {"member": "cell 8, site 110 (In2Zn2)", "r²SCAN": 1.42, "HSE06": 1.55, "DD-PBE0": 1.58, "HISS": 1.89, "HSE06, relaxed": 1.54}], "agreement": {"margin": 0.05, "all methods": {"on_each_member's_sign": {"agree": 21, "disagree": 0}, "on_each_pair's_order": {"agree": 176, "disagree": 6, "too_close_to_tell": 28}}, "HSE06 against r²SCAN": {"on_each_member's_sign": {"agree": 21, "disagree": 0}, "on_each_pair's_order": {"agree": 187, "disagree": 0, "too_close_to_tell": 23}, "mean_difference": 0.07, "mean_absolute_difference_as_percent_of_the_mean_size": 7.1, "mean_absolute_difference_in_changes_between_members_as_percent_of_their_mean_size": 14.7}, "DD-PBE0 against r²SCAN": {"on_each_member's_sign": {"agree": 21, "disagree": 0}, "on_each_pair's_order": {"agree": 185, "disagree": 0, "too_close_to_tell": 25}, "mean_difference": 0.0952, "mean_absolute_difference_as_percent_of_the_mean_size": 9.3, "mean_absolute_difference_in_changes_between_members_as_percent_of_their_mean_size": 16.5}, "HISS against r²SCAN": {"on_each_member's_sign": {"agree": 21, "disagree": 0}, "on_each_pair's_order": {"agree": 179, "disagree": 6, "too_close_to_tell": 25}, "mean_difference": 0.327, "mean_absolute_difference_as_percent_of_the_mean_size": 30.3, "mean_absolute_difference_in_changes_between_members_as_percent_of_their_mean_size": 35.1}, "HSE06, relaxed against r²SCAN": {"on_each_member's_sign": {"agree": 20, "disagree": 0}, "on_each_pair's_order": {"agree": 169, "disagree": 0, "too_close_to_tell": 21}, "mean_difference": 0.064, "mean_absolute_difference_as_percent_of_the_mean_size": 6.8, "mean_absolute_difference_in_changes_between_members_as_percent_of_their_mean_size": 12.9}}}]}